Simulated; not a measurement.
{"formula": "Eu", "space_group": "Cmme", "property": "relaxed structure and ground state", "method": {"name": "r²SCAN+D4", "program": "dft", "in_general": "The crystal is relaxed with density functional theory in a plane-wave PAW code, using r²SCAN+D4, with spin. That is r²SCAN, a meta-GGA functional, with the D4 correction for dispersion forces. DFT starts from a learned potential's guess (PET-MAD or PET-OMat) where that lies near the starting structure, and from the starting structure too where the guess goes far. A few collinear magnetic orders are tried wherever a moment survives, and the relaxation keeps the starting symmetry unless such an order lowers it. All this is at 0 K, for perfectly ordered crystals, without zero-point energy, spin–orbit coupling or a Hubbard U. D4 adds an attraction between pairs of atoms, whose strength goes by their elements, their numbers of neighbours and their estimated charges, and a term for triples. For many elements the pairs' strength can change abruptly with the number of neighbours, which put steps of up to 40 meV per atom in the energies of their measured crystals as we scaled the cells. Such steps turned up with Be, Na, Mg, K, Ca, Cr, Mn, Fe, Co, Ni, Rb, Sr, Tc, Ru, Pd, In, Sn, Cs, Ba, Eu, Re, Os, Tl and Pb, though seldom with some of them. Smaller ones, of up to about 7 meV per atom, also turned up with some of the other elements, most often Mo and W.", "caveats": ["r²SCAN puts Eu's filled 4f levels too high, which narrows the gap of a compound of divalent Eu or closes it, and its volume can be 5% too small. It also binds trivalent Eu too weakly, by about 0.6 eV for each Eu atom beyond its usual error, in our test against measurement."]}, "notes": ["r²SCAN puts Eu's filled 4f levels too high, which narrows the gap of a compound of divalent Eu or closes it, and its volume can be 5% too small. It also binds trivalent Eu too weakly, by about 0.6 eV for each Eu atom beyond its usual error, in our test against measurement.", "The dispersion term of r²SCAN+D4 can change abruptly with an atom's number of neighbours. As we scaled measured crystals' cells, this put steps of up to 4 meV per atom in the energies of some with Eu. We didn't check this crystal or its elements' references for such a step. One could make its cell and energy wrong."], "caution": "Some of these results are doubtful; see the notes after them.", "structure": {"cell": {"a": 4.561, "b": 6.129, "c": 6.108}, "sites": [["Eu", "4g", 0, 0.25, 0.2348]], "relaxed_in": "r²SCAN+D4", "starting_structure": "a measured one from the Crystallography Open Database", "before_relaxation": {"space_group": "Im-3m", "cell": {"a": 4.551}, "sites": [["Eu", "2a", 0, 0, 0]]}}, "values": {"volume_Å3_per_atom": 42.69, "density_g_per_cm3": 5.91, "formation_energy_eV_per_atom": 0.0, "band_gap_eV": 0.0, "magnetic_order": "antiferromagnetic", "net_spin_moment_μB_per_formula_unit": 0.0, "largest_atomic_spin_moment_μB": 7.28}, "measured": ["Measured at 5 K, in space group Im-3m: a = 4.551 Å (Wyckoff, Crystal Structures, volume 1, 1963; COD 9008534). The relaxed volume is 9.4% smaller. The relaxed crystal is less symmetric than the measured one: its cell's shape differs by strains of up to 3.5%, and its atoms are displaced by up to 0.09 Å. The measured crystal has half as many atoms in its primitive cell."], "notes_on_the_results": {"notes": ["Relaxed Eu: space group Cmme, 2 atoms in the primitive cell, 42.69 Å³ per atom, 5.91 g/cm³", "The crystal began in space group Im-3m with 1 atom in the primitive cell, and lost some of that symmetry.", "Neighbours: Eu has 14 Eu at 3.66 to 4.56 Å.", "Formation energy: 0.000 eV per atom, from distorted bcc Eu (space group Cmme, antiferromagnetic in r²SCAN+D4).", "Magnetism: antiferromagnetic, with no net moment. Spins are parallel out to 3.82 Å, and opposed in all of the Eu–Eu pairs at 3.96 Å and in none at 4.20 Å. The spins form (001) layers 2.9 to 3.2 Å apart, two up and two down. In the usual cubic axes of the undistorted crystal, they are (110) layers. The moments within atomic spheres, whose radii are about 0.4 of each atom's shortest bond and so grow with it, are Eu ±7.28 μB.", "This is the lowest state found from five collinear starts. On the structure relaxed from parallel spins, rougher runs with fewer k-points give the states these energies in meV per Eu, by the share of Eu–Eu pairs that are opposed: this order (1/4 at 3.83 Å and 1/3 at 4.43 Å), −40; parallel, 0; half at 3.83 Å and 2/3 at 4.43 Å, +25; half at 3.83 Å and all at 4.43 Å, +44; all at 3.83 Å and none at 4.43 Å, +70. With each relaxed and with the full k-points, this state lies 57 meV per Eu below parallel spins.", "By our own fit to the orders' energies, the couplings compete. So a non-collinear order, which this search leaves out, is likely to be lower.", "Band gap (r²SCAN+D4): none, so it is a metal. The density of states at the Fermi level, averaged over about 0.1 eV, is 0.62 per eV per atom."]}, "run_times": {"this_calculation": ["The learned potential PET-OMat, first guess at the structure, which DFT may not use (1 atom): 11 s on 4 vCPUs (AMD EPYC).", "r²SCAN+D4 single point, 9 runs (spin-polarised): from 3 s (1 atom, 6×6×6 k-mesh) to 61 s (4 atoms, 432 k-points, light settings) on 4 vCPUs, summing to 3.1 min.", "r²SCAN+D4 relaxation, 2 runs (1 atom, spin-polarised): 39 s (17×17×17 k-mesh, 4 steps) and 48 s (13×13×13 k-mesh, 7 steps) on 4 vCPUs (Intel Xeon).", "r²SCAN+D4 relaxation, 5 runs (spin-polarised): from 13 s (2 atoms, 1,024 k-points, 4 steps) to 2.1 min (4 atoms, 1,440 k-points, 6 steps) on 16 vCPUs, summing to 5.0 min.", "r²SCAN+D4 single point with band energies (4 atoms, 1,440 k-points, bands at 262 k-points, spin-polarised): 31 s on 16 vCPUs (AMD EPYC).", "Together these used 1.8 vCPU-hours."]}}